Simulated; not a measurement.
{"formula": "Zr3Ni2Ge4", "space_group": "C2/m", "property": "relaxed structure and formation energy", "method": {"name": "r²SCAN", "program": "dft", "known_error": "On alloys and other crystals with few anions or none in our tests, it missed measured formation enthalpies by 0.05 eV per atom and volumes by 1.5% on average. Its competing phases and elements may have used any of our builds. Put on one zero, their energies agreed within 0.13 meV per atom in nine of ten, but about one magnetic run in fifty ended in another state."}, "notes": ["A learned potential took the relaxation's first steps, and DFT finished it. No distortion of lower symmetry was looked for, except any that an order of spins or orbitals brings, so the crystal may be unstable against one.", "The hull is built from a list of measured and predicted phases of these elements, in the same method. Most of those were relaxed by a learned potential and then loosely by DFT, which in a few left the potential's cell as it was.", "In our tests the cohesive energies of 22 transition metals missed by 0.4 eV per atom on average, and a compound carries its elements' errors in proportion.", "The states at the Fermi level are averaged over about 0.1 eV.", "A label such as Zr1 counts that element's sites, in the structure's order.", "The formation energy is relative to ω-Zr (lower in r²SCAN than its usual form), ferromagnetic fcc Ni and diamond Ge.", "Our list of phases has no other structure of this formula, so none was compared."], "structure": {"cell": {"a": 10.092, "b": 3.997, "c": 7.741, "beta": 108.6}, "sites": [["Zr", "2a", 0, 0, 0], ["Zr", "4i", 0.3735, 0, 0.3065], ["Ni", "4i", 0.3114, 0, 0.6333], ["Ge", "4i", 0.0844, 0, 0.398], ["Ge", "4i", 0.2917, 0, 0.9228]], "relaxed_in": "r²SCAN", "before_relaxation": {"source": "a calculated one from the Alexandria database", "space_group": "C2/m", "cell": {"a": 10.181, "b": 4.024, "c": 7.796, "beta": 108.66}, "sites": [["Zr", "2a", 0, 0, 0], ["Zr", "4i", 0.3741, 0, 0.3052], ["Ni", "4i", 0.3105, 0, 0.6299], ["Ge", "4i", 0.0827, 0, 0.3963], ["Ge", "4i", 0.2926, 0, 0.9215]]}}, "values": {"formation_energy_eV_per_atom": -0.701, "energy_above_hull_meV_per_atom": 78, "cohesive_energy_eV_per_atom": 5.36, "band_gap_eV": 0.0, "states_at_fermi_level_per_eV_per_atom": 0.48, "unenhanced_sommerfeld_coefficient_mJ_per_K2_per_mol_of_atoms": 1.14, "density_g_per_cm3": 7.65, "volume_Å3_per_atom": 16.44, "magnetic_order": "none", "dimensions_of_bonding": 3, "is_polar": false, "nearest_neighbours_Å": {"Ni–Ge": 2.31, "Zr–Ni": 2.79, "Zr–Ge": 2.82}, "neighbours": {"Zr1": "8 Ge (4 at 2.82, 2 at 2.92 and 2 at 3.19 Å), 4 Ni at 3.50 Å and 6 Zr (4 at 3.63 and 2 at 3.76 Å)", "Zr2": "4 Ni (1 at 2.79, 2 at 2.87 and 1 at 3.06 Å), 8 Ge at 2.82 to 3.21 Å and 4 Zr (1 at 3.26, 2 at 3.63 and 1 at 3.76 Å)", "Ni": "4 Ge (3 at 2.31 and 1 at 2.43 Å), 4 Zr (1 at 2.79, 2 at 2.87 and 1 at 3.06 Å) and 2 Ni at 2.86 Å", "Ge1": "3 Ni (2 at 2.31 and 1 at 2.43 Å), 1 Ge at 2.67 Å and 6 Zr at 2.84 to 3.21 Å", "Ge2": "1 Ni at 2.31 Å, 2 Ge at 2.60 Å and 6 Zr (3 at 2.82, 2 at 2.84 and 1 at 3.19 Å)"}, "lowest_mixture_of_other_formulas": [{"formula": "ZrNiGe", "space_group": "F-43m", "share_of_atoms": 0.667, "formation_energy_eV_per_atom": -0.855, "structure_is_by_analogy": true}, {"formula": "ZrGe2", "space_group": "Cmcm", "share_of_atoms": 0.333, "formation_energy_eV_per_atom": -0.625, "structure_is_from": "the Materials Project"}], "energy_above_that_mixture_meV_per_atom": 78}, "notes_on_the_results": {"notes": ["No lower state came from starting with parallel or opposed spins."]}, "run_times": {"relaxation_and_ground_state": ["The learned potential PET-OMat, first guess at the structure, which DFT may not use (9 atoms): 9 s on 4 vCPUs (AMD EPYC).", "r²SCAN single point, 4 runs (9 atoms): from 14 s (72 k-points, spin-polarised) to 16 s (240 k-points, light settings) on 4 vCPUs (AMD EPYC), summing to 60 s.", "r²SCAN single point, 9 runs: from 9 s (9 atoms, 240 k-points, spin-polarised, light settings) to 18 s (18 atoms, 120 k-points, spin-polarised, light settings) on 16 vCPUs (AMD EPYC), summing to 1.8 min.", "r²SCAN relaxation (9 atoms, 288 k-points, 7 steps): 17 s on 16 vCPUs (AMD EPYC).", "r²SCAN single point with band energies (9 atoms, 375 k-points, bands at 432 k-points): 18 s on 16 vCPUs (AMD EPYC).", "Together these used 43 vCPU-minutes."]}}